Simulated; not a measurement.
{"formula": "Zr3Tc", "space_group": "Immm", "property": "plasma frequency and Fermi velocity", "method": {"name": "r²SCAN", "program": "The DFT code and BoltzTraP2 26.3.1", "known_error": "In our tests on 28 metals, its plasma frequencies missed the measured ones by 13% in the median and were mostly too high, most of all in the magnets Fe and FeSn, at 1.7 and 2.6 times the measured."}, "notes": ["BoltzTraP2 interpolated the bands from 1173 irreducible k-points. The sums over the Fermi surface are at 300 K, without spin–orbit coupling. The plasma frequency is Drude's, unscreened. All electrons are taken to have one mean free path λ, which isn't calculated. Correlations that make electrons heavier are left out."], "structure": {"cell": {"a": 3.366, "b": 4.925, "c": 9.938}, "sites": [["Zr", "2a", 0, 0, 0], ["Zr", "4j", 0.5, 0, 0.2849], ["Tc", "2c", 0.5, 0.5, 0]], "relaxed_in": "r²SCAN", "starting_structure": "a calculated one from the Alexandria database"}, "values": {"plasma_frequency_eV": 4.4, "rms_fermi_velocity_1e5_m_per_s": 4.24, "resistivity_times_mean_free_path_1e-16_ohm_m2": 12.1, "lowest_plasma_frequency_eV": 4.21, "highest_plasma_frequency_eV": 4.63, "resistivity_times_mean_free_path_along_best_axis_1e-16_ohm_m2": 10.4, "resistivity_times_mean_free_path_along_worst_axis_1e-16_ohm_m2": 13.6}, "ground_state": {"method": "r²SCAN", "program": "dft", "energy_above_hull_meV_per_atom": 4, "magnetic_order": "none"}, "notes_on_the_results": {"notes": ["The plasma frequency is 4.63 eV along a, 4.36 along c and 4.21 along b, with a root mean square of 4.40. On their own k-mesh, these sums have 0.85 states per eV and atom at the Fermi level.", "The resistivity times λ is 10.4 × 10⁻¹⁶ Ω m² along a, 12.6 along c and 13.6 along b, with a harmonic mean of 12.1."]}, "run_times": {"this_property": ["r²SCAN single point with band energies, 4 runs (4 atoms, 540 k-points): from 17 s (bands at 159 k-points) to 25 s (bands at 320 k-points) on 4 vCPUs (Intel Xeon), summing to 85 s.", "r²SCAN single point with band energies (4 atoms, 540 k-points, bands at 1,173 k-points): 7 s on 16 vCPUs (Intel Xeon).", "BoltzTraP2, band interpolation and Boltzmann transport, 3 runs (4 atoms, 5 bands): from 7 s (159 irreducible k-points) to 9 s (1,173 irreducible k-points) on 4 vCPUs (AMD EPYC), summing to 24 s.", "Together these used 9.1 vCPU-minutes."]}}